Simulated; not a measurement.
{"formula": "Cs2CeGe3O9", "space_group": "P6_3/m", "property": "spin–orbit splittings at the band edges", "method": {"name": "r²SCAN with spin–orbit coupling", "program": "dft", "known_error": "In our tests on 11 semiconductors with no atom heavier than tellurium, r²SCAN's split-off energies were typically 5% under the measured ones (in Carrier and Wei, arXiv:cond-mat/0403409), while its gaps are usually too narrow, and its spin splittings have had only one test against measurement (Sakano et al., arXiv:1205.3005)."}, "notes": ["The bands, and so the gap, were made self-consistent with spin–orbit coupling, with no atom moved.", "The crystal has an inversion, which with time reversal keeps every level twofold, so no band's spins are split.", "Coordinates of k are in the reciprocal axes of the conventional cell.", "The remaining notes are on the crystal's structure and ground state.", "The gap in r²SCAN is typically 20 to 30% too narrow, by our tests."], "structure": {"cell": {"a": 7.529, "c": 11.065}, "sites": [["Cs", "4f", "1/3", "2/3", 0.0593], ["Ce", "2b", 0, 0, 0], ["Ge", "6h", 0.3872, 0.1368, 0.25], ["O", "6h", 0.4901, 0.4062, 0.25], ["O", "12i", 0.0334, 0.7747, 0.6163]], "relaxed_in": "r²SCAN", "starting_structure": "a guess, made by putting other elements into another crystal's structure, and relaxing or resizing it with learned potentials"}, "values": {"r²SCAN_gap_without_the_coupling_eV": 2.62, "r²SCAN_gap_with_the_coupling_eV": 2.54, "valence_top_at": "near k = (0.25, 0.27, 0)", "conduction_bottom_at": "M", "valence_spin_splitting_meV": 0, "valence_spin_splitting_coefficient_α_eV_Å": 0, "conduction_spin_splitting_meV": 0, "conduction_spin_splitting_coefficient_α_eV_Å": 0}, "ground_state": {"method": "r²SCAN", "program": "dft", "energy_above_hull_meV_per_atom": 0, "magnetic_order": "none"}, "notes_on_the_results": {"notes": ["Without the coupling, neither edge is a threefold level that lies clear of the other bands, so no split-off energy is given."]}, "run_times": {"this_property": ["r²SCAN+SOC single point with band energies (30 atoms, 18 k-points, with a search for the band edges over many further k-points): 42 s on 16 vCPUs (Intel Xeon)."]}}